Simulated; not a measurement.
{"formula": "SrNi(SO4)2", "space_group": "R-3", "property": "lattice thermal conductivity", "of": {"temperature_K": 600}, "method": {"name": "the phonons' Boltzmann equation with three-phonon, four-phonon and isotope scattering but none by spins, and wave-like tunnelling between branches, on forces from r²SCAN+U", "program": "The DFT code, phono3py 4.13 and FourPhonon 1.3, with our own scripts for the force constants", "known_error": "In our test of r²SCAN near 300 K on 7 crystals with such strongly damped phonons, it was typically a factor of 1.4 from the measured value, and mostly too low. None of those was a metal or a magnet, or held hydrogen."}, "notes": ["The crystal is taken as perfectly ordered, and any mixing of its elements on one kind of site, as in a solid solution, would usually lower the conductivity, and greatly if their masses differ widely.", "The conductivity is a mean over directions, for the perfect lattice as it is at 0 K, whether or not that survives to this temperature.", "The force constants were fitted to the forces in 118 randomly displaced supercells, with Born charges found by perturbation theory with PBEsol+U, on the crystal as relaxed in that, with a U of 6.2 eV on Ni.", "The forces are those of the ferromagnetic state that was calculated, at 0 K. Heat that the spins carry is left out, and so is their scattering of phonons. That scattering would lower the lattice's part, above all where the spins are disordered. In our test at 300 K, MnF₂, MnO and MnTe, and NiO and Fe₂O₃ with a U, came out at 0.7 to 1.4 times their measured conductivities, but Cr₂O₃ at 3.4 times.", "The strongest bonds set the cubic forces' share, which says little of a loosely held atom.", "The carriers' medians are weighted by the heat that each mode carries, and that of the free path needn't be the product of the other two. These medians follow whichever modes still carry the heat, so more scattering can raise them.", "Branches are counted from the lowest at each wavevector.", "The phonons' mesh has 729 wavevectors, and a listed mode's share of the heat is that of all its equivalent wavevectors together. The modes nearest Γ also stand for the longer waves that the mesh misses, so their shares, and those of the lowest frequencies, depend on the mesh. The four-phonon rates are sampled at random, so the lifetime and share of a mode that is scattered mostly that way can be far off.", "Tunnelling between branches is in the conductivity, and is left out of the shares of the heat and of the medians.", "An element's sites are numbered in the order in which the structure lists them.", "The heat capacity and the diffusivity too are the vibrations' alone.", "Wavevectors q are in the reciprocal axes of the conventional cell.", "The remaining notes are on the crystal's structure and ground state.", "In our tests on oxides of divalent Mn or Ni, the gap in r²SCAN with a U was mostly too narrow, by up to 1.8 eV.", "r²SCAN+U can choose the wrong magnetic order, or give one to a crystal that really has none."], "caution": "Some of these results are doubtful; see the notes after them.", "values": {"conductivity_W_per_m_K": 1.4, "conductivity_by_axis_W_per_m_K": {"a": 1.6, "b": 1.6, "c": 1.1}, "isotopically_pure_conductivity_W_per_m_K": 1.4, "conductivity_in_100_nm_grains_W_per_m_K": 1.3, "conductivity_by_axis_within_one_100_nm_grain_W_per_m_K": {"a": 1.5, "b": 1.5, "c": 1.0}, "frequency_below_which_heat_is_carried_in_100_nm_grains_cm-1": {"50%": 75, "90%": 232}, "percent_of_heat_by_the_lowest_three_branches_in_100_nm_grains": 62, "lattice_thermal_diffusivity_mm2_per_s": 0.47, "isochoric_heat_capacity_MJ_per_m3_K": 3.07, "heat_carriers": {"median_free_path_nm": 4.6, "median_speed_km_per_s": 2.7, "median_lifetime_ps": 1.4, "percent_of_heat_capacity_that_carries_half_the_heat": 0.99}, "frequency_below_which_heat_is_carried_cm-1": {"50%": 67, "90%": 218}, "percent_of_heat_by_frequency_cm-1": {"0 to 50": 27, "50 to 100": 38, "100 to 150": 14, "150 to 200": 9, "200 to 250": 4, "250 to 300": 4, "over 300": 5}, "percent_of_heat_by_branch": {"1": 19, "2": 21, "3": 26, "4": 4, "5": 4, "6": 5, "7 to 36": 22}, "modes_that_carry_the_most_heat": [{"branch": 3, "at": "q = (1/9, 0, 0)", "equivalent_wavevectors": 6, "frequency_cm-1": 53, "speed_km_per_s": 5.7, "lifetime_ps": 3.3, "percent_of_heat": 5.6}, {"branch": 3, "at": "q = (0, 1/9, 1/3)", "equivalent_wavevectors": 6, "frequency_cm-1": 57, "speed_km_per_s": 5.2, "lifetime_ps": 3.7, "percent_of_heat": 4.2}, {"branch": 2, "at": "q = (1/9, 0, 0)", "equivalent_wavevectors": 6, "frequency_cm-1": 31, "speed_km_per_s": 3.6, "lifetime_ps": 5.5, "percent_of_heat": 3.7}, {"branch": 1, "at": "q = (1/9, 0, 0)", "equivalent_wavevectors": 6, "frequency_cm-1": 30, "speed_km_per_s": 3.4, "lifetime_ps": 5.2, "percent_of_heat": 3.2}, {"branch": 2, "at": "q = (1/9, 0, 1/3)", "equivalent_wavevectors": 6, "frequency_cm-1": 32, "speed_km_per_s": 3.0, "lifetime_ps": 8.2, "percent_of_heat": 3.1}, {"branch": 3, "at": "q = (0, 0, 1/3)", "equivalent_wavevectors": 2, "frequency_cm-1": 25, "speed_km_per_s": 4.7, "lifetime_ps": 14, "percent_of_heat": 2.9}, {"branch": 3, "at": "q = (1/9, 0, 1/3)", "equivalent_wavevectors": 6, "frequency_cm-1": 63, "speed_km_per_s": 5.7, "lifetime_ps": 1.9, "percent_of_heat": 2.5}, {"branch": 1, "at": "q = (1/9, 0, 1/3)", "equivalent_wavevectors": 6, "frequency_cm-1": 29, "speed_km_per_s": 2.7, "lifetime_ps": 7.6, "percent_of_heat": 2.4}], "heat_capacity_weighted_anharmonic_linewidth_percent_of_frequency": 5.4, "that_linewidth_without_four_phonon_scattering_percent": 3.4, "cubic_forces_at_classical_thermal_displacements_percent_of_harmonic": 18, "four_phonon_percent_of_heat_carrying_phonons_scattering": 24, "tunnelling_percent_of_conductivity": 32}, "structure": {"cell": {"a": 4.764, "c": 21.249}, "sites": [["Sr", "3a", 0, 0, 0], ["Ni", "3b", 0, 0, 0.5], ["S", "6c", 0, 0, 0.2459], ["O", "6c", 0, 0, 0.3158], ["O", "18f", 0.0083, 0.3002, 0.225]], "relaxed_in": "r²SCAN+U (U = 2.4 eV on Ni)", "starting_structure": "a calculated one from the Alexandria database"}, "ground_state": {"method": "r²SCAN+U", "program": "dft", "energy_above_hull_meV_per_atom": 23, "magnetic_order": "ferromagnetic", "kind_of_order_is_decided_in_this_method": false}, "notes_on_the_results": {"notes": ["The conductivity would be 25% higher without four-phonon scattering, and unchanged in the relaxation-time approximation.", "Our own correction for the longest sound waves, which phono3py's mesh samples poorly, gives 9% of the conductivity.", "The grains' walls are taken to scatter every phonon. The conductivity in grains includes 0.47 W/(m K) of tunnelling, which was calculated again with the walls' scattering added to the modes' widths. The values by axis within one grain include tunnelling.", "Tunnelling isn't calculated again for the mean values without four-phonon scattering and with one isotope of each element, but is held at 0.47 W/(m K).", "By the fitted force constants, the lowest optical mode at Γ is 103 cm⁻¹, moving the atoms mostly perpendicular to c, with 61% of its kinetic energy on Sr, 23% on O (22% on O2) and 13% on Ni; and the lowest mode of the waves that double the cell, at q = (0, 1/2, 1), is 67 cm⁻¹, moving the atoms mostly along c, with 72% of its kinetic energy on Sr and 15% on O. A mode can be low because its atoms are heavy, so these shares needn't show which atom is held most loosely.", "At 600 K its phonons are strongly damped. Heat then also shifts their frequencies, which is left out, and can change the value by a third or more.", "A separate calculation of its harmonic spectrum, by frozen waves, found no imaginary mode at its own wavevectors.", "The remaining notes are on the crystal's structure and ground state.", "The magnetic order is undecided, since the lowest states are too close to rank with confidence."]}, "run_times": {"this_property": ["Drawing of randomly displaced supercells: 3 s on 4 vCPUs (AMD EPYC).", "r²SCAN+U single point, 110 runs (spin-polarised): from 8 s (60 atoms, 3 k-points) to 23 s (60 atoms, 2×2×2 k-mesh) on 16 vCPUs (AMD EPYC), summing to 27 min.", "r²SCAN+U single point, 12 runs (36 atoms, spin-polarised): from 15 s (6 k-points) to 24 s (9 k-points) on 4 vCPUs (AMD EPYC), summing to 4.0 min.", "PBEsol+U single point, 2 runs (12 atoms, spin-polarised): 8 s (81 k-points) and 18 s (320 k-points) on 4 vCPUs (AMD EPYC).", "PBEsol+U relaxation (12 atoms, 81 k-points, spin-polarised, 6 steps): 13 s on 4 vCPUs (AMD EPYC).", "PBEsol+U single point with band energies, 2 runs (12 atoms, 320 k-points, spin-polarised): 11 s (bands at 69 k-points) and 11 s (bands at 61 k-points) on 16 vCPUs (AMD EPYC).", "PBEsol+U DFPT permittivity and Born charges with their ground state (12 atoms, 81 k-points, further k-points of its own for the field's response, spin-polarised): 17 s on 16 vCPUs (AMD EPYC).", "phono3py and FourPhonon, phonon Boltzmann transport with three-phonon scattering and randomly sampled four-phonon processes, after a fit of force constants to given forces (12 atoms, 729 three-phonon q-points): 4.2 min on 16 vCPUs (Intel Xeon).", "Together these used 8.7 vCPU-hours."]}}